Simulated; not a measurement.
{"formula": "IrSe2", "space_group": "Pnma", "property": "relaxed structure and ground state", "method": {"name": "r²SCAN", "program": "dft", "spin_orbit_shift_from": {"band gap": "r²SCAN+SOC", "formation energy": "r²SCAN+SOC"}, "in_general": "The crystal is relaxed with density functional theory in a plane-wave PAW code, using r²SCAN, a meta-GGA functional, with spin. DFT starts from a learned potential's guess (PET-MAD or PET-OMat) where that lies near the starting structure, and from the starting structure too where the guess goes far. A few collinear magnetic orders are tried wherever a moment survives, and the relaxation keeps the starting symmetry unless such an order lowers it. All this is at 0 K, for perfectly ordered crystals, without zero-point energy, spin–orbit coupling, a Hubbard U or long-range dispersion forces."}, "structure": {"cell": {"a": 21.147, "b": 3.762, "c": 5.98}, "sites": [["Ir", "4c", 0.0764, 0.25, 0.0692], ["Ir", "4c", 0.3048, 0.25, 0.057], ["Se", "4c", 0.1223, 0.25, 0.4501], ["Se", "4c", 0.2617, 0.25, 0.6814], ["Se", "4c", 0.3614, 0.25, 0.4264], ["Se", "4c", 0.491, 0.25, 0.7236]], "relaxed_in": "r²SCAN", "starting_structure": "a measured one from the Crystallography Open Database", "before_relaxation": {"space_group": "Pnma", "cell": {"a": 20.94, "b": 3.74, "c": 5.93}, "sites": [["Ir", "4c", 0.076, 0.25, 0.073], ["Ir", "4c", 0.304, 0.25, 0.058], ["Se", "4c", 0.121, 0.25, 0.455], ["Se", "4c", 0.263, 0.25, 0.676], ["Se", "4c", 0.363, 0.25, 0.426], ["Se", "4c", 0.493, 0.25, 0.73]]}}, "values": {"volume_Å3_per_atom": 19.82, "density_g_per_cm3": 9.78, "formation_energy_eV_per_atom": -0.416, "cohesive_energy_eV_per_atom": 4.48, "band_gap_eV": 0.24, "least_direct_gap_eV": 0.63, "formation_energy_with_spin_orbit_eV_per_atom": -0.41, "band_gap_with_spin_orbit_eV": 0.24, "magnetic_order": "none"}, "measured": ["Measured at an unlisted temperature: a = 20.940 Å, b = 3.740 Å and c = 5.930 Å (Wyckoff, Crystal Structures, volume 1, 1963; COD 9009096). The relaxed volume is 2.4% larger. In the measured cell, the relaxed fractional coordinates put every atom within 0.06 Å of its measured place."], "notes_on_the_results": {"notes": ["Relaxed IrSe₂: space group Pnma, 24 atoms in the primitive cell, 19.82 Å³ per atom, 9.78 g/cm³", "Neighbours: Ir1 has 6 Se at 2.45 to 2.53 Å [IrSe₆ octahedron, angles 81 to 100°]. Ir2 has 6 Se (1 at 2.42, 2 at 2.46 and 3 at 2.51 Å) [IrSe₆ octahedron, angles 82 to 100°]. Se1 has 3 Ir (1 at 2.48 and 2 at 2.51 Å). Se2 has 3 Ir (1 at 2.42 and 2 at 2.46 Å) and 1 Se at 2.60 Å. Se3 has 3 Ir (2 at 2.45 and 1 at 2.51 Å) and 1 Se at 2.60 Å. Se4 has 3 Ir (1 at 2.52 and 2 at 2.53 Å). The shortest Ir–Ir distance is 3.76 Å.", "Formation energy: −0.416 eV per atom, from fcc Ir (space group Fm-3m) and trigonal Se (space group P3_121).", "Magnetism: no moments survive from a start with parallel spins.", "Band gap (r²SCAN): 0.24 eV, indirect, from a point near k = (0, 0.15, 0.05) to the zone-boundary point k = (0, 0.5, 0.5). The least direct gap is 0.63 eV, at a point near k = (0, 0, 0.14). Here k is in the reciprocal axes of the conventional cell.", "Band gap in r²SCAN, with spin–orbit coupling: 0.24 eV, against 0.24 eV without it. With it the least direct gap is 0.60 eV.", "In r²SCAN the coupling raises the formation energy by 0.006 eV per atom, to −0.410."]}, "run_times": {"this_calculation": ["r²SCAN single point, 4 runs (24 atoms): from 18 s (30 k-points, light settings) to 32 s (30 k-points, spin-polarised, light settings) on 4 vCPUs (AMD EPYC), summing to 99 s.", "r²SCAN single point, 2 runs (24 atoms): 11 s (80 k-points) and 20 s (128 k-points) on 16 vCPUs (AMD EPYC).", "r²SCAN relaxation (24 atoms, 40 k-points, 8 steps): 36 s on 16 vCPUs (AMD EPYC).", "r²SCAN single point with band energies, 2 runs (24 atoms, 48 k-points): 12 s (bands at 28 k-points) and 45 s (bands at 83 k-points) on 16 vCPUs.", "r²SCAN single point with band energies (24 atoms, 48 k-points, bands at 7 k-points): 28 s on 4 vCPUs (AMD EPYC).", "r²SCAN+SOC single point with band energies (24 atoms, 30 k-points, bands at 14 k-points): 32 s on 16 vCPUs (AMD EPYC).", "Together these used 50 vCPU-minutes."]}}